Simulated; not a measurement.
{"formula": "Na2HfBr6", "space_group": "P-31m", "property": "band gap", "method": {"name": "HSE06, without phonons or spin–orbit coupling, but for the values that name the coupling", "program": "dft"}, "notes": ["HSE06's band edges were sought on its k-mesh, at points where the ground state's bands lie at or near their edges, and where its own levels pointed to a narrower gap. So a place that symmetry doesn't fix is usually taken from those bands, and is only rough.", "The change that spin–orbit coupling makes to the gap is from HSE06 made self-consistent with it.", "Coordinates of k are in the reciprocal axes of the conventional cell."], "caution": "The crystal's structure or ground state is in some doubt; see the notes after the results.", "structure": {"cell": {"a": 7.066, "c": 6.297}, "sites": [["Na", "2c", "1/3", "2/3", 0], ["Hf", "1a", 0, 0, 0], ["Br", "6k", 0.3009, 0, 0.2435]], "relaxed_in": "r²SCAN+rVV10", "starting_structure": "a guess, made by putting other elements into another crystal's structure, and relaxing or resizing it with learned potentials"}, "values": {"band_gap_eV": 4.41, "gap_type": "indirect", "valence_top_at": "Γ", "conduction_bottom_at": "near k = (0.47, 0.07, 0.38)", "least_direct_gap_eV": 4.45, "least_direct_gap_at": "Γ", "band_gap_with_spin_orbit_eV": 4.24, "least_direct_gap_with_spin_orbit_eV": 4.29}, "ground_state": {"method": "r²SCAN+rVV10", "program": "dft", "energy_above_hull_meV_per_atom": 0, "band_gap_eV": 3.64, "band_gap_with_spin_orbit_eV": 3.47, "magnetic_order": "none"}, "notes_on_the_results": {"notes": ["The remaining notes are on the crystal's structure and ground state.", "Learned potentials relaxed some other structures of this formula and put them higher, and DFT didn't calculate them, so one may still be lower."], "on_the_method": {"known_error": "In our tests on ten ionic halides to which it gave 4 to 6 eV, HSE06 was 1.1 to 2.6 eV narrower than the measured band gap."}}, "run_times": {"this_property": ["HSE06 single point with band energies, 2 runs (9 atoms, 3×3×3 k-mesh): 17 s (bands at 6 k-points) and 22 s (bands at 2 k-points) on 16 vCPUs.", "HSE06+SOC single point with band energies (9 atoms, 3×3×3 k-mesh, bands at 2 k-points): 82 s on 16 vCPUs (AMD EPYC).", "Together these used 32 vCPU-minutes."]}}